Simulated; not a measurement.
{"formula": "Pb(VO)2(PO4)2", "space_group": "P2_1/c", "property": "magnetic ground state among collinear orders", "method": {"name": "r²SCAN+U (U = 1 eV on V)", "program": "dft", "known_error": "On oxides and halides with a U in our tests, it told rightly whether a magnet has a net moment or is an antiferromagnet in 158 of 184, missed measured ordered moments by 0.3 μB on average, and gave an order to 10 of 11 that really have none. Its competing phases and elements may have used any of our builds. Put on one zero, their energies agreed within 0.13 meV per atom in nine of ten, but about one magnetic run in fifty ended in another state."}, "notes": ["The moments are spins alone, and a site's is that within a sphere whose radius is about 0.4 of its atom's shortest bond.", "A label such as V1 counts that element's sites, in the structure's order.", "The values with spin–orbit coupling rest on a further run, with no atom moved and the spins started along c. All the others leave it out.", "A U can give moments to a compound with one d electron that really has none, as it does the metal SrVO₃, and VO₂, whose ions really pair."], "caution": "Some of these results are doubtful; see the notes after them.", "structure": {"cell": {"a": 5.223, "b": 8.69, "c": 16.687, "beta": 90.9}, "sites": [["Pb", "4e", 0.0463, 0.1994, 0.1814], ["V", "4e", 0.1446, 0.6667, 0.5674], ["V", "4e", 0.4575, 0.0372, 0.3471], ["P", "4e", 0.3566, 0.2155, 0.5199], ["P", "4e", 0.3706, 0.0864, 0.8241], ["O", "4e", 0.1075, 0.1853, 0.0232], ["O", "4e", 0.1398, 0.0558, 0.8782], ["O", "4e", 0.1845, 0.6731, 0.1132], ["O", "4e", 0.2108, 0.5549, 0.8115], ["O", "4e", 0.322, 0.5128, 0.2493], ["O", "4e", 0.3372, 0.0998, 0.4521], ["O", "4e", 0.3569, 0.1379, 0.6039], ["O", "4e", 0.3741, 0.5385, 0.6358], ["O", "4e", 0.3742, 0.2433, 0.2989], ["O", "4e", 0.4048, 0.6839, 0.4865]], "relaxed_in": "r²SCAN+U (U = 1 eV on V)", "starting_structure": "a measured one from the Crystallography Open Database"}, "values": {"magnetic_order": "antiferromagnetic", "kind_of_order_is_decided_in_this_method": true, "net_moment_μB_per_formula_unit": 0.0, "site_moments_μB": {"V1": [0.71, -0.71], "V2": [0.73, -0.73], "O3": [0.11, -0.11], "O4": [0.11, -0.11]}, "with_spin_orbit": {"sizes_of_spin_moments_μB": {"V": 0.72}}, "without_it_on_the_same_k_points": {"sizes_of_spin_moments_μB": {"V": 0.72}}, "list_of_orders": [{"order": "the ground state's order (spins opposed in all of the V1–V2 pairs at 3.59 Å, none of the V1–V1 pairs at 3.95 Å, none of the V1–V2 pairs at 4.32 Å and all at 5.23 Å)", "energy_meV_per_magnetic_atom": -1.1}, {"order": "spins opposed in all of the V1–V2 pairs at 3.59 Å, none of the V1–V1 pairs at 3.95 Å, none of the V1–V2 pairs at 4.32 Å and none at 5.23 Å", "energy_meV_per_magnetic_atom": -1.1}, {"order": "spins opposed in all of the V1–V2 pairs at 3.59 Å, all of the V1–V1 pairs at 3.95 Å, none of the V1–V2 pairs at 4.32 Å and all at 5.23 Å", "energy_meV_per_magnetic_atom": -0.8}, {"order": "parallel spins", "energy_meV_per_magnetic_atom": 0}]}, "ground_state": {"method": "r²SCAN+U", "program": "dft", "energy_above_hull_meV_per_atom": 0}, "notes_on_the_results": {"notes": ["By their coarse meshes of k-points, the list's energies can be several meV off.", "Spins are opposed in all of the V1–V2 pairs at 3.59 Å and in none of the V1–V1 pairs at 3.95 Å. The spins form alternating (1 0 −2) layers, 1.1 to 2.3 Å apart.", "This is the lowest state found from 50 collinear starts. The list's distances and energies, per V, are from rougher runs with fewer k-points, on the structure relaxed from parallel spins. With the full k-points, and relaxed only where that promised a gain, this state lies 1.1 meV per V below parallel spins. Relaxing this order promised next to no gain, so its structure is the one to which the parallel start relaxed. The list leaves out further states, from −0.7 up.", "The electrons with a U may settle in several states, and this is the lowest that a search found in this cell."]}}